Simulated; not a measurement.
{"formula": "MgGaRhO4", "space_group": "Imma", "property": "spin–orbit splittings at the band edges", "method": {"name": "r²SCAN with spin–orbit coupling", "program": "dft", "known_error": "In our tests on 11 semiconductors with no atom heavier than tellurium, r²SCAN's split-off energies were typically 5% under the measured ones (in Carrier and Wei, arXiv:cond-mat/0403409), while its gaps are usually too narrow, and its spin splittings have had only one test against measurement (Sakano et al., arXiv:1205.3005)."}, "notes": ["The bands, and so the gap, were made self-consistent with spin–orbit coupling, with no atom moved.", "The crystal has an inversion, which with time reversal keeps every level twofold, so no band's spins are split.", "Coordinates of k are in the reciprocal axes of the conventional cell."], "caution": "The crystal's structure or ground state is in some doubt; see the notes after the results.", "values": {"r²SCAN_gap_without_the_coupling_eV": 1.06, "r²SCAN_gap_with_the_coupling_eV": 1.07, "valence_top_at": "zone-boundary point k = (0, 0, 1)", "conduction_bottom_at": "zone-boundary point k = (0, 0, 1)", "valence_spin_splitting_meV": 0, "valence_spin_splitting_coefficient_α_eV_Å": 0, "conduction_spin_splitting_meV": 0, "conduction_spin_splitting_coefficient_α_eV_Å": 0}, "structure": {"cell": {"a": 5.859, "b": 5.975, "c": 8.351}, "sites": [["Mg", "4c", 0.25, 0.25, 0.25], ["Ga", "4e", 0, 0.25, 0.637], ["Rh", "4a", 0, 0, 0], ["O", "8h", 0, 0.0114, 0.2457], ["O", "8i", 0.2409, 0.25, 0.0006]], "relaxed_in": "r²SCAN", "starting_structure": "a calculated one from the Alexandria database"}, "ground_state": {"method": "r²SCAN", "program": "dft", "energy_above_hull_meV_per_atom": 0, "magnetic_order": "none"}, "notes_on_the_results": {"notes": ["Without the coupling, neither edge is a threefold level that lies clear of the other bands, so no split-off energy is given.", "The remaining notes are on the crystal's structure and ground state.", "In our tests on compounds of Rh, Ir, Pd, Pt or Au with oxygen or a halogen, so narrow a gap in r²SCAN was typically 45 to 65% narrower than HSE06's, which may itself be too wide."]}, "run_times": {"this_property": ["r²SCAN+SOC single point with band energies (14 atoms, 4×4×4 k-mesh, with a search for the band edges over many further k-points): 11 s on 16 vCPUs (AMD EPYC)."]}}